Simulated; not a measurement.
{"formula": "CaWO4", "space_group": "I4_1/a", "property": "point defect", "of": {"defect": "N on O's site"}, "method": {"name": "r²SCAN supercell at one k-point, searched from several starting structures in PBEsol, relaxed in VASP, given its energies by single points in our DFT code, corrected for its size, and set against HSE06's band edges", "program": "VASP 6.6.1 for the supercells' structures, with our DFT code for their energies, our DFT code for the band edges and the permittivity, and pydefect 0.10.1 for the correction", "known_error": "Twenty-four acceptors' levels were 0.26 eV from measured ones on average, and mostly too deep; formation energies were 0.5 eV off for Schottky and Frenkel pairs, nearly all in halides, and a like calculation of neutral oxygen vacancies was 0.8 eV off. All those tests but the oxygen vacancies' had VASP's energies for the supercells, and not our DFT code's. The cells weren't relaxed again in our DFT code, which would usually change the energies only slightly. A capture's relaxation and emission peak are more sensitive to that."}, "notes": ["The remaining notes are on the crystal's structure and ground state.", "In a wide-gap oxide of Ti, V, Nb, Ta, Mo or W, the gap in r²SCAN is typically 0 to 15% below the measured edge of absorption, by our tests."], "values": {"host_band_gap_eV": 5.68, "stable_charges": null, "transition_levels": [{"charges": "+3/+2", "above_valence_band_eV": null, "below_conduction_band_eV": null}, {"charges": "+2/+1", "above_valence_band_eV": null, "below_conduction_band_eV": null}, {"charges": "+1/0", "above_valence_band_eV": 1.76, "below_conduction_band_eV": 3.92}, {"charges": "0/-1", "above_valence_band_eV": 2.29, "below_conduction_band_eV": 3.39}], "formation_energy_with_fermi_level_at_valence_band_top_eV": {"+3": null, "+2": null, "+1": null, "0": 2.72, "-1": 5.01}, "formation_energy_with_fermi_level_in_mid_gap_eV": 2.17, "growth_for_these_energies": {"favours_the_defect": "most", "chemical_potentials_from_elements_at_0_K_eV": {"N": -1.03, "O": -3.53}, "in_equilibrium_with": ["N₂ gas at 1000 K and 1 bar", "elemental W", "solid Ca₃WO₆ from the Materials Project"]}, "unpaired_electrons": {"+3": null, "+2": null, "+1": null, "0": 1, "-1": 0}, "capture_of_a_carrier": {"charge_before": 0, "captures": "electron", "zero_phonon_line_eV": 3.39, "relaxation_energy_eV": null, "mean_phonon_energy_meV": null, "huang_rhys_factor": null, "classical_barrier_to_nonradiative_capture_eV": null, "emission_peak_if_radiative_eV": null, "emission_width_at_300_K_eV": null}}, "structure": {"origin_choice": 2, "cell": {"a": 5.243, "c": 11.341}, "sites": [["Ca", "4a", 0, 0.25, 0.125], ["W", "4b", 0, 0.25, 0.625], ["O", "16f", 0.1535, 0.0087, 0.711]], "relaxed_in": "r²SCAN", "starting_structure": "a calculated one from the Materials Project"}, "ground_state": {"method": "r²SCAN", "program": "our DFT code", "energy_above_hull_meV_per_atom": 0, "magnetic_order": "none"}, "notes_on_the_results": {"notes": ["Charges from +3 to −1 were calculated, in a supercell of 60 atoms whose images lie 10.0 Å apart. There, at one mean-value k-point, away from Γ, VASP relaxed 15 defect structures with PBEsol, and then, with r²SCAN, the best at each charge that the defect held. A relaxation stops, often at its first step in the second functional, once it is predicted to gain under 4 meV more in the first or 8 meV in the second, and that gain is counted. One that runs out of steps may have up to 50 meV left. The size correction (after Kumagai and Oba) uses a static permittivity of 9.3 to 10.9 by axis. Of two sites it is on the one that is lowest at a charge of −1, by 0.00 eV in PBEsol. Its other charges were started only there, and on another site its levels may differ.", "Aligned by the mean electrostatic potential, HSE06's valence-band top lies 0.70 eV below r²SCAN's, and its conduction-band bottom 0.45 eV above r²SCAN's, whose gap is 4.53 eV with the supercell's settings. These values leave out spin–orbit coupling, which narrows the ground state's gap by 0.04 eV. Unless it is said below, a deep level stays put while those edges move, so its depth changes by that edge's shift.", "The formation energies and levels are from single points in our DFT code with r²SCAN, at the same k-point, on the structures that VASP relaxed: the perfect cell's and the defect's at charges of +3, +2, +1, 0 and −1. The elements' energies are our DFT code's too, as the chemical potentials are. The structures, the spins, the orbitals that decide which states count and the relaxation that follows a capture are VASP's. So are r²SCAN's own gap and band edges above, and the energy by which the perfect crystal traps a carrier, which therefore compares only roughly with the energies here.", "At a charge of −1, it has 1 W at 1.79 Å, where O had 1 W at 1.79 Å, and lies 0.3 Å off the site. At a charge of 0, with one unpaired electron and 60% of the atoms' spin on one N, it has 1 W at 1.84 Å, where O had 1 W at 1.79 Å. At a charge of +1, it has 1 O at 1.46 Å and 1 W at 1.91 Å, where O had 1 W at 1.79 Å, and lies 0.4 Å off the site, and one O atom has moved 1.0 Å towards the defect's site. At a charge of +2, with one unpaired electron and 78% of the atoms' spin on one N and one O, it has 1 O at 1.33 Å, where O had 1 W at 1.79 Å, and lies 0.4 Å off the site, and one O atom has moved 1.1 Å towards the defect's site. At a charge of +3, it has 1 O at 1.25 Å, where O had 1 W at 1.79 Å, and lies 0.7 Å off the site, and one O atom has moved 1.2 Å towards the defect's site.", "At a charge of 0 the defect can capture an electron from the conduction-band bottom, which frees 3.39 eV. The energy that the atoms then give to phonons is too sensitive to the small forces that were left on the initial structure, so it isn't given, and nor is what follows from it. Any error in HSE06's gap passes into these energies. The electron is taken from its band's edge, though by this method it first traps itself in this crystal, by 0.81 eV, which would lower the zero-phonon line by as much.", "N₂ and O₂ are taken as no richer than at 1000 K and 1 bar, and all else is at 0 K. With the Fermi level near enough to the valence-band top, or less than 0.67 eV below the conduction-band bottom, its energy may be below zero, and if so it would form until it had pushed the Fermi level back.", "The charge +1 came out stable by no more than this method's error, so it may not be stable at all. Only the nearest neighbours are listed, so longer bonds may be left out. In such a compound of W, HSE06's gap may be too wide as well as too narrow, and the levels' depths err with it. The edges' error also passes into the formation energies of charged states, and of those with a shallow or localised carrier.", "At one or more charges, the potentials at the distant atoms, on which the correction for the supercell's size is aligned, disagree among themselves. So that correction is unusually uncertain there, and the values that it's likeliest to spoil aren't given.", "With two or more holes, this defect may have a lower structure than the search found, since the atoms around it can then bond or move in more ways than were tried. So the values that this is likeliest to change aren't given, and the others are for the structures that were found.", "The remaining notes are on the crystal's structure and ground state.", "The crystal's relaxation began in space group C2/c with 12 atoms in the primitive cell, and ended within 0.03 Å of the higher symmetry of space group I4_1/a.", "An estimate puts this formula's other structure higher. It rests on a stored DFT result in our DFT code's r²SCAN+rVV10, shifted by a fit to the scale of our DFT code's r²SCAN. Only the shift depends on a structure that a learned potential relaxed."]}, "run_times": {"this_property": ["Our DFT code, r²SCAN single point, 8 runs: from 8 s (12 atoms, 60 k-points) to 34 s (60 atoms, 1 k-point, spin-polarised) on 4 vCPUs, summing to 2.6 min.", "Our DFT code, HSE06 single point with band energies (12 atoms, 32 k-points, bands at 2 k-points): 32 s on 16 vCPUs (AMD EPYC).", "Our DFT code, r²SCAN single point with band energies (12 atoms, 128 k-points, bands at 4 k-points): 10 s on 4 vCPUs (AMD EPYC).", "Our DFT code, r²SCAN DFPT Γ-point phonons, permittivity and Born charges with their ground state (12 atoms, 60 k-points, 60-point k-mesh for the density and further k-points of its own for the field's response): 18 s on 16 vCPUs (AMD EPYC).", "pydefect, finite-size charge corrections, 18 runs: 1 to 3 s each on 4 vCPUs (AMD EPYC), summing to 37 s.", "Its runs, timed or not, include those on the perfect crystal, and any on an element, but not those behind its hull of competing phases."]}}